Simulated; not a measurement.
{"formula": "PtIn6Ge2O9", "space_group": "Fm-3m", "property": "self-trapping of a carrier as a small polaron", "of": {"carrier": "electron"}, "method": {"name": "r²SCAN supercell at one k-point, searched from several distortions in PBEsol, with the carrier's self-interaction avoided by taking its energy from an orbital of the distorted, neutral cell and its forces from a run with a twentieth of it", "program": "VASP 6.6.1, with our DFT code for the permittivities", "known_error": "In 34 cases in oxides and halides, of which only three were free holes, it agreed with measurement on whether a carrier traps itself."}, "notes": ["A starting distortion around a single atom was calculated for In and Pt, and for no other element.", "Only a few of the crystal's bonds and sites were distorted, so a trap elsewhere isn't ruled out.", "The values leave out spin–orbit coupling.", "The remaining notes are on the crystal's structure and ground state.", "The gap of an oxide of Zn, Cd, In or tetravalent Sn in r²SCAN is often half the real one."], "values": {"trapping_energy_eV": 0.0}, "structure": {"cell": {"a": 10.1}, "sites": [["Pt", "4a", 0, 0, 0], ["In", "24e", 0.2615, 0, 0], ["Ge", "8c", 0.25, 0.25, 0.25], ["O", "4b", 0.5, 0.5, 0.5], ["O", "32f", 0.3504, 0.3504, 0.3504]], "relaxed_in": "r²SCAN", "starting_structure": "a measured one from the Crystallography Open Database"}, "ground_state": {"method": "r²SCAN", "program": "our DFT code", "energy_above_hull_meV_per_atom": 0, "magnetic_order": "none"}, "notes_on_the_results": {"notes": ["The supercell has 72 atoms, and its images lie 10.1 Å apart. In that cell, at one mean-value k-point, away from Γ, VASP relaxed four starting distortions with PBEsol, and then with r²SCAN the lowest that stayed localised and the likeliest that didn't. In r²SCAN, at that k-point, the undistorted cell's lowest empty orbital is 52% on In, 23% on Pt and 21% on O, counting only what lies within spheres about the atoms, which would miss much of it if it is s-like.", "No self-trapped electron was found. PBEsol kept the electron on a row of In atoms, 4.79 to 5.31 Å apart, that runs right through the supercell and its images, but in r²SCAN it spread too far to count as localised. So the trapping energy is given as 0. A large polaron, wider than the cell, isn't ruled out."]}, "run_times": {"this_property": ["Our DFT code, r²SCAN single point (18 atoms, 4×4×4 k-mesh): 7 s on 4 vCPUs (AMD EPYC 9R45).", "Our DFT code, r²SCAN DFPT Γ-point phonons, permittivity and Born charges with their ground state (18 atoms, 4×4×4 k-mesh, further k-points of its own for the field's response): 40 s on 16 vCPUs (AMD EPYC).", "pydefect, finite-size charge corrections, 2 runs: 2 s each on 4 vCPUs (AMD EPYC)."]}}